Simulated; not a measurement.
{"formula": "Cs2Te3", "space_group": "Cmc2_1", "property": "doping limits", "method": {"name": "r²SCAN+rVV10 supercells of the charged native defects, at one k-point, corrected for their size, and set against HSE06's band edges", "program": "VASP 6.6.1, with our DFT code for the band edges and the permittivity, and pydefect 0.10.1 for the correction", "known_error": "Where two crystals' limits differed by 0.75 eV or more, the one with the lower value had reached the higher measured carrier density in 26 of 26 p-type pairs, mostly against three oxides, and 36 of 47 n-type ones, and in wide gaps the limits can be too hopeful by 0.7 eV or more."}, "notes": ["The limits are from vacancies of Cs and Te; the vacancy of a whole Te₃ group; interstitial Cs and Te; the antisites Cs on Te and Te on Cs. Net charges are in brackets, with any spin. The elements' usual charges are no guide here, so each is taken with its electrons paired at growing charges of both signs, up to one that is too great for it, and beyond 4 only as far as its ions' full charges lead. One that involves only Cs keeps its usual charge, though. Unpaired electrons are tried where one of those states has a level for them. A listed state needn't be the defect's stable one anywhere in the gap, and at a high charge may include carriers that the host traps beside it. A defect that rebuilds its bonds in a way that wasn't calculated may cost less, which would make a limit too hopeful. No group was calculated as an interstitial. The supercell has 50 atoms, and its images lie 12.1 Å apart. There, at one mean-value k-point, away from Γ, VASP relaxed 82 defect structures with PBEsol, and then, with r²SCAN+rVV10, each defect's best at each charge that it held. A relaxation stops, often at its first step in the second functional, once it is predicted to gain under 4 meV more in the first or 8 meV in the second, and that gain is counted. One that runs out of steps may have up to 50 meV left. The size correction (after Kumagai and Oba) uses a static permittivity of 6.0 to 14.5 by axis.", "A limit is the Fermi level at which the first of these native defects costs nothing, and says nothing of whether a dopant dissolves or is shallow.", "The remaining notes are on the crystal's structure and ground state.", "Without spin–orbit coupling, a narrow gap in r²SCAN+rVV10 of a compound of Sb, Te, Hg or Tl can be too wide as well as too narrow."], "structure": {"cell": {"a": 8.581, "b": 12.132, "c": 8.567}, "sites": [["Cs", "4a", 0, 0.0802, 0], ["Cs", "4a", 0, 0.4095, 0.2168], ["Te", "4a", 0, 0.2808, 0.6539], ["Te", "8b", 0.2495, 0.3326, 0.8516]], "relaxed_in": "r²SCAN+rVV10", "starting_structure": "a calculated one from the Materials Project"}, "values": {"host_band_gap_eV": 1.16, "p_type_limit_above_valence_band_eV": -0.03, "n_type_limit_below_conduction_band_eV": -0.42, "growth_for_these_limits": "the best for each doping"}, "ground_state": {"method": "r²SCAN+rVV10", "program": "our DFT code", "energy_above_hull_meV_per_atom": 0, "magnetic_order": "none"}, "notes_on_the_results": {"notes": ["Aligned by the mean electrostatic potential, HSE06's valence-band top lies 0.28 eV below r²SCAN+rVV10's, and its conduction-band bottom 0.13 eV above r²SCAN+rVV10's, whose gap is 0.76 eV with the supercell's settings. These values leave out spin–orbit coupling, which narrows the ground state's gap by 0.05 eV. The chemical potentials are bounded by the crystal's competing phases, calculated in our DFT code with r²SCAN+rVV10 at 0 K. Any lower form of its own formula is ignored.", "p-type limit: −0.03 eV, counted from the valence-band top into the gap, and so inside the band. Only with the Fermi level there would the Te vacancy (2+) cost nothing. By HSE06's edges that is too near the edge to tell whether p-type doping is hindered. This is in the growth that favours p-type doping most, with chemical potentials, counted from the elements at 0 K, of −2.17 eV for Cs and −0.09 eV for Te, in equilibrium with solid Cs₂Te₅ from the Materials Project.", "In that growth, with the Fermi level at the valence-band top, the formation energies, in the order in which the donors would pin it, are 0.05 eV for the Te vacancy (2+), 0.40 eV for interstitial Te (2+), 0.83 eV for Te on Cs (3+, spin 1), 0.64 eV for Te on Cs (2+, spin 1/2), 0.44 eV for Te on Cs (+), 1.44 eV for Cs on Te (3+), 1.00 eV for Cs on Te (2+, spin 1/2), 1.02 eV for the Te₃ vacancy (2+), 0.56 eV for interstitial Te (+, spin 1/2), 0.84 eV for Cs on Te (+) and 1.25 eV for interstitial Cs (+). Where a defect costs more at a greater charge, by these energies it never takes that charge with the Fermi level in the gap. For the Te vacancy (4+) there is only a rough estimate from PBEsol, by which it would pin the Fermi level later. Around the Te vacancy (2+), its nearest Te (at first 2.80 Å away) moves about 0.85 Å outwards.", "n-type limit: −0.42 eV, counted from the conduction-band bottom into the gap, and so inside the band. Only with the Fermi level there would the Cs vacancy (−) and the Te vacancy (2−) cost nothing. This is in the growth that favours n-type doping most, with chemical potentials, counted from the elements at 0 K, of −2.17 eV for Cs and −0.10 eV for Te.", "In that growth, with the Fermi level at the conduction-band bottom, the formation energies, in the order in which the acceptors would pin it, are 0.42 eV for the Cs vacancy (−), 0.83 eV for the Te vacancy (2−), 1.34 eV for Te on Cs (3−), 0.99 eV for Te on Cs (2−, spin 1/2), 1.17 eV for interstitial Te (2−), 2.18 eV for Cs on Te (3−), 1.22 eV for interstitial Te (−, spin 1/2), 1.27 eV for Cs on Te (−) and 1.65 eV for Te on Cs (−). Where a defect costs more at a greater charge, by these energies it never takes that charge with the Fermi level in the gap. Around the Cs vacancy (−), its 8 nearest Te (at first 3.84 to 4.57 Å away) move about 0.05 Å outwards, and its nearest Cs (at first 4.41 Å away) moves about 0.2 Å inwards.", "The Te₃ vacancy (4+), the Te₃ vacancy (3+), interstitial Te (4+) and interstitial Te (3+) are left out, since each doesn't hold that charge here, and takes electrons from the valence band or from distant atoms. The Te vacancy (4−), the Te vacancy (−), the Te vacancy (3−), the Te₃ vacancy (2−), the Te₃ vacancy (−), interstitial Te (4−), interstitial Te (3−) and Cs on Te (2−) are left out, since each doesn't hold that charge here, and gives electrons to the conduction band or to distant atoms. Whether a defect holds a charge was tested only in PBEsol or r²SCAN, so a state that is left out might be held with the Fermi level between r²SCAN's band edge and HSE06's. Both limits lie beyond r²SCAN's own band edges, so such a state could pin the Fermi level sooner. A hole or an electron in a wide orbital that is made of a band's own states is taken to move with that band's edge from r²SCAN to HSE06. The formation energies above include that change, which is 0.55 eV for Cs on Te (3+), 0.28 eV for Te on Cs (3+, spin 1), 0.28 eV for Te on Cs (2+, spin 1/2), 0.13 eV for interstitial Te (−, spin 1/2) and 0.26 eV for Te on Cs (−)."]}, "run_times": {"this_property": ["Our DFT code, r²SCAN single point, 2 runs (10 atoms): 14 s (3×3×3 k-mesh) and 29 s (90 k-points) on 4 vCPUs (AMD EPYC).", "Our DFT code, r²SCAN single point with band energies (10 atoms, 60 k-points, bands at 78 k-points): 23 s on 16 vCPUs (AMD EPYC).", "Our DFT code, r²SCAN single point with band energies (10 atoms, 60 k-points, bands at 17 k-points): 37 s on 4 vCPUs (AMD EPYC).", "Our DFT code, HSE06 single point with band energies (10 atoms, 48 k-points, bands at 3 k-points): 2.4 min on 32 vCPUs (Intel Xeon).", "Our DFT code, r²SCAN single point with band energies (10 atoms, 48 k-points, bands at 4 k-points): 20 s on 4 vCPUs (AMD EPYC).", "Our DFT code, r²SCAN DFPT Γ-point phonons, permittivity and Born charges with their ground state (10 atoms, 60 k-points, 240-point k-mesh for the density and further k-points of its own for the field's response): 5.3 min on 16 vCPUs (Intel Xeon).", "pydefect, finite-size charge corrections, 104 runs: 2 to 4 s each on 4 vCPUs, summing to 3.7 min.", "Its runs, timed or not, include those on the perfect crystal, and any on an element, but not those behind its hull of competing phases."]}}